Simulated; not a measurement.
{"formula": "RuRh2Pt", "space_group": "I-4m2", "property": "plasma frequency and Fermi velocity", "method": {"name": "r²SCAN", "program": "The DFT code and BoltzTraP2 26.3.1", "known_error": "In our tests on 28 metals, its plasma frequencies missed the measured ones by 13% in the median and were mostly too high, most of all in the magnets Fe and FeSn, at 1.7 and 2.6 times the measured."}, "notes": ["BoltzTraP2 interpolated the bands from 2041 irreducible k-points. The sums over the Fermi surface are at 300 K, without spin–orbit coupling. The plasma frequency is Drude's, unscreened. All electrons are taken to have one mean free path λ, which isn't calculated. Correlations that make electrons heavier are left out."], "structure": {"cell": {"a": 3.817, "c": 7.7}, "sites": [["Ru", "2a", 0, 0, 0], ["Rh", "2b", 0, 0, 0.5], ["Rh", "2c", 0, 0.5, 0.25], ["Pt", "2d", 0, 0.5, 0.75]], "relaxed_in": "r²SCAN", "starting_structure": "a calculated one from the Alexandria database"}, "values": {"plasma_frequency_eV": 7.59, "rms_fermi_velocity_1e5_m_per_s": 5.09, "resistivity_times_mean_free_path_1e-16_ohm_m2": 4.71, "lowest_plasma_frequency_eV": 6.88, "highest_plasma_frequency_eV": 7.92, "resistivity_times_mean_free_path_along_best_axis_1e-16_ohm_m2": 4.4, "resistivity_times_mean_free_path_along_worst_axis_1e-16_ohm_m2": 5.49}, "ground_state": {"method": "r²SCAN", "program": "dft", "energy_above_hull_meV_per_atom": 48, "magnetic_order": "none"}, "notes_on_the_results": {"notes": ["The plasma frequency is 7.92 eV in the ab plane and 6.88 along c, with a root mean square of 7.59. On their own k-mesh, these sums have 1.19 states per eV and atom at the Fermi level.", "The resistivity times λ is 4.40 × 10⁻¹⁶ Ω m² in the ab plane and 5.49 along c, with a harmonic mean of 4.71.", "The remaining notes are on the crystal's structure and ground state.", "The crystal lies 48 meV per atom above another structure of this formula, one from our own calculations in space group P4/mmm."]}, "run_times": {"this_property": ["r²SCAN single point with band energies, 6 runs (4 atoms, 800 k-points): from 16 s (bands at 163 k-points) to 32 s (bands at 320 k-points) on 4 vCPUs, summing to 2.5 min.", "r²SCAN single point with band energies, 2 runs (4 atoms, 800 k-points): 9 s (bands at 1,021 k-points) and 11 s (bands at 1,020 k-points) on 16 vCPUs (Intel Xeon).", "BoltzTraP2, band interpolation and Boltzmann transport, 4 runs (4 atoms, 7 bands): from 9 s (163 irreducible k-points) to 32 s (2,041 irreducible k-points) on 4 vCPUs (Intel Xeon), summing to 69 s.", "Together these used 20 vCPU-minutes."]}}